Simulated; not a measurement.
{"formula": "La6WO12", "space_group": "R-3", "property": "point defect", "of": {"defect": "Co on W's site"}, "method": {"name": "DD-RSH-CAM supercell at one k-point, with the atoms held where r²SCAN left them after a search in PBEsol, and corrected for its size", "program": "VASP 6.6.1, with our DFT code for the band gap and the permittivities, and pydefect 0.10.1 for the correction", "known_error": "Only four levels of V to Ni in semiconductors were checked, which were 0.5 eV from measured ones on average and up to 1.2."}, "notes": ["Charges from +3 to −4 were calculated, in a supercell of 57 atoms whose images lie 9.9 Å apart. There, at one mean-value k-point, away from Γ, VASP relaxed 41 defect structures with PBEsol, and then, with r²SCAN, the best at each charge that the defect held. A relaxation stops, often at its first step in the second functional, once it is predicted to gain under 4 meV more in the first or 8 meV in the second, and that gain is counted. One that runs out of steps may have up to 50 meV left. The size correction (after Kumagai and Oba) uses a static permittivity of 20 to 29 by axis.", "Where Co has a partly filled d or f shell, its levels are less sure, since its structures and spins come from semilocal functionals, and a hybrid too can misplace such a shell.", "Only the nearest neighbours are listed, so longer bonds may be left out.", "The remaining notes are on the crystal's structure and ground state.", "In a wide-gap oxide of Ti, V, Nb, Ta, Mo or W, the gap in r²SCAN is typically 0 to 15% below the measured edge of absorption, by our tests."], "caution": "Some of these results are doubtful; see the notes after them.", "structure": {"cell": {"a": 10.305, "c": 9.935}, "sites": [["La", "18f", 0.0477, 0.7916, 0.6487], ["W", "3a", 0, 0, 0], ["O", "18f", 0.0372, 0.8095, 0.4045], ["O", "18f", 0.04, 0.8649, 0.8937]], "relaxed_in": "r²SCAN", "starting_structure": "a calculated one from the Alexandria database"}, "values": {"host_band_gap_eV": 5.68, "stable_charges": [2, 1, -3, -4], "transition_levels": [{"charges": "+2/+1", "above_valence_band_eV": 1.52, "below_conduction_band_eV": 4.16}, {"charges": "+1/-3", "above_valence_band_eV": 1.84, "below_conduction_band_eV": 3.84}, {"charges": "-3/-4", "above_valence_band_eV": 3.27, "below_conduction_band_eV": 2.41}]}, "ground_state": {"method": "r²SCAN", "program": "our DFT code", "energy_above_hull_meV_per_atom": 0, "magnetic_order": "none"}, "notes_on_the_results": {"notes": ["VASP then ran DD-RSH-CAM on eight of the defect's structures and on the perfect cell, with the atoms held. Those are the states that were stable in r²SCAN or might become so, with any other spin that lay lowest in PBEsol but that neither of the two could hold, and the hybrid hasn't tested any other charge. The valence-band top is the perfect cell's highest level, moved by r²SCAN's step from its k-point to the true top, and the gap of 5.7 eV is DD-RSH-CAM's by our DFT code. These values leave out spin–orbit coupling, which narrows the ground state's gap by 0.10 eV. DD-RSH-CAM's share of exact exchange falls from 100% at short range to 23% at long range, which is the inverse of the crystal's electronic permittivity, and is half way between at 0.3 Å. Where a band edge is made of d levels whose shell isn't full, DD-RSH-CAM's gap can be far too wide: by 1 to 3 eV in the monoxides from MnO to NiO (Liu et al., 2020, J. Phys.: Condens. Matter 32, 015502). In our tests it is 0.7 eV too wide in TiO₂, whose shell is empty, and in LiCoO₂, whose cobalt has no moment, it is 6.5 eV where HSE06 gives 4.2.", "As the Fermi level rises through the gap, the defect's charge goes from +2 to +1, then −3, then −4. (+2/+1) lies 1.52 eV above the valence-band top and 4.16 eV below the conduction-band bottom. (+1/−3) lies 1.84 eV above the valence-band top and 3.84 eV below the conduction-band bottom. It takes more than one electron at once (negative U), and there the charge 0 lies 0.38 eV higher, −1 lies 0.52 eV higher and −2 lies 1.00 eV higher. (−3/−4) lies 3.27 eV above the valence-band top and 2.41 eV below the conduction-band bottom.", "Counting from the valence-band top, the study from r²SCAN's energies, in HSE06's gap of 4.6 eV, has (+2/+1) at 0.98 eV; (+1/−1) at 1.24 eV; (−1/−2) at 1.76 eV; (−2/−3) at 2.21 eV; (−3/−4) at 3.16 eV. That puts (+2/+1) 3.59 eV, (+1/−1) 3.33 eV, (−1/−2) 2.81 eV, (−2/−3) 2.36 eV and (−3/−4) 1.41 eV below HSE06's conduction-band bottom.", "At a charge of −3, with four unpaired electrons and 85% of the atoms' spin on one Co, it has 6 O at 1.93 to 2.27 Å, where W had 6 O at 1.95 Å. At a charge of −4, with three unpaired electrons and 96% of the atoms' spin on one Co, it has 6 O at 2.19 to 2.30 Å, where W had 6 O at 1.95 Å. At a charge of +1, with four unpaired electrons and 63% of the atoms' spin on one Co, it has 6 O at 1.79 to 2.18 Å, where W had 6 O at 1.95 Å, and lies 0.4 Å off the site, and two O have formed a bond of 1.52 Å. At a charge of +2, with three unpaired electrons and 57% of the atoms' spin on one Co, it has 6 O at 1.77 to 2.00 Å, where W had 6 O at 1.95 Å, and lies 0.4 Å off the site, and two O have formed a bond of 1.47 Å.", "At a charge of +1, DD-RSH-CAM leaves a force of 5.2 eV/Å, net of any in the perfect cell, on an atom, so that state might gain up to some tenths of an eV by relaxing.", "In r²SCAN another spin lay about as low at a charge of −2. The hybrid may not have been run with that spin, so such a charge may be more stable than it seems here."]}, "run_times": {"this_property": ["Our DFT code, r²SCAN DFPT permittivity and Born charges with their ground state (19 atoms, 54 k-points, further k-points of its own for the field's response): 17 s on 16 vCPUs (AMD EPYC).", "Our DFT code, RPA@r²SCAN dielectric matrix at one q-point with its ground state (19 atoms, 4 k-points, 1,271 empty bands, 150 eV screening cutoff): 29 s on 16 vCPUs (AMD EPYC).", "Our DFT code, DD-RSH-CAM single point (19 atoms, 3×3×3 k-mesh): 50 s on 16 vCPUs (AMD EPYC).", "Our DFT code, DD-RSH-CAM's screened stand-in single point with band energies (19 atoms, 3×3×3 k-mesh, bands at 3 k-points): 96 s on 16 vCPUs (AMD EPYC).", "Our DFT code, r²SCAN single point (19 atoms, 54 k-points): 10 s on 4 vCPUs (AMD EPYC).", "Our DFT code, HSE06 single point with band energies (19 atoms, 3×3×3 k-mesh, bands at 3 k-points): 98 s on 16 vCPUs (AMD EPYC).", "Our DFT code, r²SCAN single point with band energies (19 atoms, 81 k-points, bands at 4 k-points): 17 s on 4 vCPUs (AMD EPYC).", "Our DFT code, r²SCAN DFPT Γ-point phonons, permittivity and Born charges with their ground state (19 atoms, 54 k-points, further k-points of its own for the field's response): 55 s on 16 vCPUs (AMD EPYC).", "pydefect, finite-size charge corrections, 54 runs: 2 to 4 s each on 4 vCPUs, summing to 2.3 min.", "Its runs, timed or not, include those on the perfect crystal, and the semilocal search for the defect's structures."]}}